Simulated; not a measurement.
{"formula": "Sr3Ag2In7", "space_group": "R-3m", "property": "optical response and colour of a metal", "method": {"name": "r²SCAN", "program": "dft", "known_error": "In our tests on 21 metals, its reflectance near 633 nm missed the measured one by 4 percentage points in the median, but by 19 to 28 in copper, TiN and AuAl₂, and in an earlier test by 38 in VN."}, "notes": ["The spectrum is that of independent particles, without local fields or spin–orbit coupling. The free electrons' damping isn't calculated, but taken as 0.1 eV. The transitions between bands are smeared by 0.1 eV, and their lifetimes, which would smooth peaks and dips, are left out.", "A reflectance is a flat surface's at normal incidence, and the colour is that of its mirror reflection in daylight. They and ε are means over polarisations. The film is free-standing and has that mean ε, and the sunlight is AM1.5G. The sphere is far smaller than the wavelength, and a value for a range is a mean over photon energy.", "The lowest plasmon is taken as the first energy at which ε₁ rises through zero with an ε₂ under 2, or under 5 if that zero is sharp. The strongest peak of energy loss can lie far higher. Over 8 eV ε₁ often grazes zero, so the plasmon can be many eV wide, and another zero could have counted. Its energy hasn't been tested against measurement."], "values": {"unscreened_plasma_energy_of_free_electrons_eV": 5.04, "least_unscreened_plasma_energy_over_polarisations_eV": 4.05, "polarisation_of_plasmon_and_onset": "across c", "lowest_plasmon_eV": 10.53, "interband_onset_eV": null, "reflectance_percent": {"450 nm": 62, "550 nm": 64, "633 nm": 67, "650 nm": 68}, "permittivity_at_633_nm": {"ε1": -12, "ε2": 16}, "interband_ε2": {"0.5 eV": 81, "0.75 eV": 52, "1 eV": 42, "1.25 eV": 29, "1.5 eV": 24, "2 eV": 15, "3 eV": 9.5, "5 eV": 3.6}, "plasmonic_quality_−ε1/ε2_at_633_nm": 0.72, "colour_CIELAB": {"L*": 84, "a*": 1, "b*": 2, "C*": 2}, "sunlight_absorbed_by_an_opaque_piece_percent": 30, "daylight_through_a_10_nm_film_percent": 27, "width_of_hyperbolic_range_eV": 0.0, "absorption_of_a_small_sphere_in_water_um2_per_um3": {"400 to 700 nm": 18, "700 to 1350 nm": 4.1}, "mean_interband_ε2_from_800_to_2500_nm": 42}, "structure": {"cell": {"a": 6.213, "c": 28.804}, "sites": [["Sr", "3a", 0, 0, 0], ["Sr", "6c", 0, 0, 0.1421], ["Ag", "6c", 0, 0, 0.3363], ["In", "3b", 0, 0, 0.5], ["In", "18h", 0.1626, 0.8374, 0.2543]], "relaxed_in": "r²SCAN", "starting_structure": "a calculated one from the Alexandria database"}, "ground_state": {"method": "r²SCAN", "program": "dft", "energy_above_hull_meV_per_atom": 58, "magnetic_order": "none"}, "notes_on_the_results": {"notes": ["The free electrons' plasma energy is 5.04 eV (5.5 across c and 4.0 along c). The plasmon is given for light polarised across c, where the crystal conducts best. With the transitions between bands, the lowest plasmon lies at 10.53 eV, where that polarisation's ε₁ rises through zero and ε₂, with the free electrons' part, is 0.47.", "For light polarised across c, the ε₂ of the transitions between bands is already over 1 at 0.3 eV, the lowest energy that is looked at, so no onset is given. A clear window, in which it stays under 1 just above the plasmon, is looked for only where the plasmon lies under 5 eV.", "At 633 nm, by axis, ε is −8.8 + 16i across c and −17 + 16i along c. Depending on the polarisation, it reflects 63% across c and 75% along c, a contrast of 12 points.", "The absorption of a small sphere of it in water has no strong, clear peak between 0.5 and 5 eV, but rises to 145 μm² per μm³ by 5 eV. The sphere's plasmon needs ε₁ near −3.5 and a small ε₂."]}, "run_times": {"this_property": ["r²SCAN single point with independent-particle optics (12 atoms, 196 k-points, 185 bands, k·p interpolation between the k-points): 1.9 min on 4 vCPUs (AMD EPYC)."]}}